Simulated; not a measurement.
{"formula": "BaCaCuGe3", "space_group": "Fmmm", "property": "electric field gradients and quadrupole couplings", "method": {"name": "r²SCAN", "program": "dft", "known_error": "In our tests on 74 crystals, 83 quadrupole couplings of various elements lay typically 10% from the measured ones, and within 25% four times in five, though small ones can be far off."}, "notes": ["The gradients are for atoms at rest. Vzz is the tensor's principal value of largest size. A coupling is the size of eQVzz/h, for the isotope's tabulated quadrupole moment Q (Stone, IAEA, INDC(NDS)-0833, 2021). A site's number counts its element's sites in the structure's order."], "caution": "Some of these results are doubtful; see the notes after them.", "values": {"sites": {"Ba": {"Vzz_1e21_V_per_m2": 3.65, "asymmetry": 0.36, "isotope": "137Ba", "quadrupole_coupling_size_MHz": 20.9, "highest_NQR_line_MHz": 10.7}, "Ca": {"Vzz_1e21_V_per_m2": -0.5, "asymmetry": 0.43, "isotope": "43Ca", "quadrupole_coupling_size_MHz": 0.497, "highest_NQR_line_MHz": 0.104}, "Cu": {"Vzz_1e21_V_per_m2": 4.84, "asymmetry": 0.01, "Vzz_axis": "along b", "isotope": "63Cu", "quadrupole_coupling_size_MHz": 25.7, "highest_NQR_line_MHz": 12.9}, "Ge1": {"Vzz_1e21_V_per_m2": -7.69, "asymmetry": 0.94, "isotope": "73Ge", "quadrupole_coupling_size_MHz": 36.5, "highest_NQR_line_MHz": 5.62}, "Ge2": {"Vzz_1e21_V_per_m2": 5.58, "asymmetry": 0.62, "isotope": "73Ge", "quadrupole_coupling_size_MHz": 26.5, "highest_NQR_line_MHz": 4.27}}}, "structure": {"cell": {"a": 8.405, "b": 9.382, "c": 14.767}, "sites": [["Ba", "8f", 0.25, 0.25, 0.25], ["Ca", "8h", 0, 0.2388, 0], ["Cu", "8i", 0, 0, 0.3338], ["Ge", "8i", 0, 0, 0.1642], ["Ge", "16n", 0.2389, 0, 0.4179]], "relaxed_in": "r²SCAN", "starting_structure": "a calculated one from the Open Quantum Materials Database"}, "ground_state": {"method": "r²SCAN", "program": "dft", "energy_above_hull_meV_per_atom": 43, "magnetic_order": "none"}, "notes_on_the_results": {"notes": ["By Löwdin's projections, Cu's d orbitals hold 9.74 electrons, and dxy + dx²−y² − (dxz + dyz)/2 − dz² is −0.04, with z along the axis of Vzz. These counts move charge from anions to cations, so they compare only between sites with like neighbours, and to about 0.03 electron. A positive imbalance makes Vzz more positive, but uneven p orbitals, which aren't counted, often outweigh it.", "At Ba, Ca, Ge1 and Ge2, a coarser mesh of k-points may change the gradient by up to a quarter, or by 0.04 × 10²¹ V/m² where it is small.", "Where the asymmetry is near 1, Vzz's sign and axis say little."]}, "run_times": {"this_property": ["r²SCAN single point with electric field gradients, 2 runs (12 atoms): 7 s (360 k-points) and 34 s (720 k-points) on 16 vCPUs.", "r²SCAN single point (12 atoms, 360 k-points): 30 s on 16 vCPUs (Intel Xeon).", "Together these used 19 vCPU-minutes."]}}